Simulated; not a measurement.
{"formula": "Co3Te4", "space_group": "C2/m", "property": "orbital make-up of the electronic states", "method": {"name": "r²SCAN, with Löwdin's projections of the states", "program": "our DFT code", "known_error": "In our tests on 61 crystals, our DFT code and VASP agreed within 0.05 eV on a centre and 1 point on a share nine times in ten, but another choice of orbitals often changes a share by 10 to 60% of itself, and typically moves a centre by 0.1 eV, or by 0.3 for an early metal's d and 0.7 for a metal's p."}, "notes": ["Our DFT code projects the states on free atoms' orbitals, made orthogonal by Löwdin's method, and our own script averages over energy, so counts and shares are approximate.", "A shell's centre is the mean energy of the middle 80% of its filled states, over all its element's atoms, and its marks are the means around their 10% and 90% points. Its count includes its share of the bonds, so a formally empty shell has one too.", "Energies are from the Fermi level, and states are counted down to −12 eV, or −17 for Te 5s and Te 5p. A shell may have gaps between its marks, so its centre is a mean and needn't be a level. Weight in a distant band can pull a mark far out, and the centre too.", "Densities of states are of both spins, and are converged to about 5%, except beside narrow peaks and in dips. Those at the Fermi level are averaged over about 0.1 eV, so beside a steep edge they take in its tail.", "The rest of the states lies in shells that aren't named, such as most elements' outer s, or in no orbital, as between the atoms. Most metals' empty p shells aren't projected on, so their neighbours' counts and shares take in part of that weight.", "These states are calculated without spin–orbit coupling, which would split Te 5p.", "The remaining notes are on the crystal's structure and ground state.", "r²SCAN can give a metal moments that are too large, or that the real one lacks, and can choose the wrong order.", "r²SCAN puts the magnetic metals Cr, Fe and Co too low in energy beside many of their compounds, so this crystal's energy above the hull may be too high."], "values": {"filled_shells": {"Co 3d": {"electrons_per_atom": 7.9, "centre_eV": -1.95, "lower_mark_eV": -4.0, "upper_mark_eV": -0.8}, "Te 5s": {"electrons_per_atom": 1.8, "centre_eV": -12.01, "lower_mark_eV": -13.4, "upper_mark_eV": -8.1}, "Te 5p": {"electrons_per_atom": 4.3, "centre_eV": -3.88, "lower_mark_eV": -6.3, "upper_mark_eV": -1.1}}, "states_at_the_fermi_level_per_eV_per_atom": 0.34, "mean_states_per_eV_per_atom_in_ranges_from_the_fermi_level": {"−1.5 to 0 eV": 1.22, "−0.3 to 0 eV": 0.44, "0 to 0.3 eV": 0.32, "0 to 1.5 eV": 0.59}, "shares_at_the_fermi_level_percent": {"Co 3d": 56, "Te 5p": 38, "Te 5s": 2, "the rest": 4}, "states_at_the_fermi_level_per_eV_per_atom_of_its_element": {"Co 3d": 0.44, "Te 5s": 0.012, "Te 5p": 0.22}}, "structure": {"cell": {"a": 12.755, "b": 3.915, "c": 6.692, "beta": 121.33}, "sites": [["Co", "2a", 0, 0, 0], ["Co", "4i", 0.251, 0, 0.2586], ["Te", "4i", 0.133, 0, 0.4697], ["Te", "4i", 0.3687, 0, 0.0363]], "relaxed_in": "r²SCAN", "starting_structure": "a calculated one from the Alexandria database"}, "ground_state": {"method": "r²SCAN", "program": "our DFT code", "energy_above_hull_meV_per_atom": 52, "magnetic_order": "antiferromagnetic"}, "notes_on_the_results": {"notes": ["Within 1.5 eV of the Fermi level the density of states, per eV and atom and averaged over about 0.1 eV, is highest (2.49) at −1.30 eV. It stays above half of that from −1.83 to −0.83 eV, which reaches beyond those 1.5 eV. Within 1.5 eV of the Fermi level it is lowest (0.30) at +0.10 eV."]}, "run_times": {"this_property": ["Our DFT code, r²SCAN single point with density of states (14 atoms, 216 k-points, 1,020-point k-mesh for the density of states, spin-polarised): 98 s on 16 vCPUs (AMD EPYC)."]}}